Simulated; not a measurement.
{"formula": "Ba3Sr2Au3", "space_group": "Cm", "property": "electric field gradients and quadrupole couplings", "method": {"name": "r²SCAN", "program": "dft", "known_error": "These runs use's own PAW data, which differ from the ground state's."}, "notes": ["The gradients are for atoms at rest. Vzz is the tensor's principal value of largest size. A coupling is the size of eQVzz/h, for the isotope's tabulated quadrupole moment Q (Stone, IAEA, INDC(NDS)-0833, 2021). A site's number counts its element's sites in the structure's order.", "Spin–orbit coupling is left out, which can move the gradients at and beside Au. In our tests it moved some heavy elements' by next to nothing, and Bi's in Bi₂Se₃ by over half."], "caution": "Some of these results are doubtful; see the notes after them.", "values": {"sites": {"Ba1": {"Vzz_1e21_V_per_m2": -7.15, "asymmetry": 0.18, "isotope": "137Ba", "quadrupole_coupling_size_MHz": 40.8, "highest_NQR_line_MHz": 20.5}, "Ba2": {"Vzz_1e21_V_per_m2": -7.33, "asymmetry": 0.31, "isotope": "137Ba", "quadrupole_coupling_size_MHz": 41.8, "highest_NQR_line_MHz": 21.2}, "Ba3": {"Vzz_1e21_V_per_m2": -6.29, "asymmetry": 0.6, "isotope": "137Ba", "quadrupole_coupling_size_MHz": 35.9, "highest_NQR_line_MHz": 19.0}, "Ba4": {"Vzz_1e21_V_per_m2": 7.73, "asymmetry": 0.06, "isotope": "137Ba", "quadrupole_coupling_size_MHz": 44.1, "highest_NQR_line_MHz": 22.1}, "Ba5": {"Vzz_1e21_V_per_m2": -3.48, "asymmetry": 0.1, "isotope": "137Ba", "quadrupole_coupling_size_MHz": 19.9, "highest_NQR_line_MHz": 9.95}, "Ba6": {"Vzz_1e21_V_per_m2": 6.41, "asymmetry": 0.1, "isotope": "137Ba", "quadrupole_coupling_size_MHz": 36.6, "highest_NQR_line_MHz": 18.3}, "Sr1": {"Vzz_1e21_V_per_m2": 4.53, "asymmetry": 0.99, "isotope": "87Sr", "quadrupole_coupling_size_MHz": 33.4, "highest_NQR_line_MHz": 5.1}, "Sr2": {"Vzz_1e21_V_per_m2": -3.3, "asymmetry": 0.42, "isotope": "87Sr", "quadrupole_coupling_size_MHz": 24.4, "highest_NQR_line_MHz": 4.0}, "Sr3": {"Vzz_1e21_V_per_m2": -3.81, "asymmetry": 0.19, "isotope": "87Sr", "quadrupole_coupling_size_MHz": 28.1, "highest_NQR_line_MHz": 4.67}, "Sr4": {"Vzz_1e21_V_per_m2": -2.86, "asymmetry": 0.45, "isotope": "87Sr", "quadrupole_coupling_size_MHz": 21.1, "highest_NQR_line_MHz": 3.45}, "Au1": {"Vzz_1e21_V_per_m2": 7.75, "asymmetry": 0.74, "Vzz_axis": "at 60° to its shortest bond (to Sr)", "isotope": "197Au", "quadrupole_coupling_size_MHz": 103, "highest_NQR_line_MHz": 55.8}, "Au2": {"Vzz_1e21_V_per_m2": 5.41, "asymmetry": 0.3, "Vzz_axis": "at 57° to its shortest bond (to Sr)", "isotope": "197Au", "quadrupole_coupling_size_MHz": 71.6, "highest_NQR_line_MHz": 36.3}, "Au3": {"Vzz_1e21_V_per_m2": -10.3, "asymmetry": 0.49, "Vzz_axis": "towards a neighbouring Sr", "isotope": "197Au", "quadrupole_coupling_size_MHz": 136, "highest_NQR_line_MHz": 70.7}, "Au4": {"Vzz_1e21_V_per_m2": 9.0, "asymmetry": 0.32, "Vzz_axis": "along b (towards a neighbouring Ba)", "isotope": "197Au", "quadrupole_coupling_size_MHz": 119, "highest_NQR_line_MHz": 60.5}, "Au5": {"Vzz_1e21_V_per_m2": 9.89, "asymmetry": 0.23, "Vzz_axis": "at 20° to its shortest bond (to Ba)", "isotope": "197Au", "quadrupole_coupling_size_MHz": 131, "highest_NQR_line_MHz": 66.0}, "Au6": {"Vzz_1e21_V_per_m2": -11.4, "asymmetry": 0.92, "Vzz_axis": "towards a neighbouring Sr", "isotope": "197Au", "quadrupole_coupling_size_MHz": 151, "highest_NQR_line_MHz": 85.6}}}, "structure": {"cell": {"a": 14.381, "b": 6.396, "c": 15.766, "beta": 91.53}, "sites": [["Ba", "2a", 0, 0, 0], ["Ba", "2a", 0.0095, 0, 0.2639], ["Ba", "2a", 0.1023, 0, 0.7586], ["Ba", "2a", 0.309, 0, 0.1306], ["Ba", "2a", 0.41, 0, 0.461], ["Ba", "2a", 0.7999, 0, 0.6299], ["Sr", "2a", 0.1245, 0, 0.4949], ["Sr", "2a", 0.3877, 0, 0.8198], ["Sr", "2a", 0.715, 0, 0.9479], ["Sr", "2a", 0.7287, 0, 0.3192], ["Au", "2a", 0.2127, 0, 0.9387], ["Au", "2a", 0.2268, 0, 0.3247], ["Au", "2a", 0.2807, 0, 0.6358], ["Au", "2a", 0.8273, 0, 0.1328], ["Au", "2a", 0.8885, 0, 0.8237], ["Au", "2a", 0.9107, 0, 0.4459]], "relaxed_in": "r²SCAN", "starting_structure": "a calculated one from the Alexandria database"}, "ground_state": {"method": "r²SCAN", "program": "dft", "energy_above_hull_meV_per_atom": 76, "magnetic_order": "none"}, "notes_on_the_results": {"notes": ["By Löwdin's projections in the DFT code, Au3's d orbitals hold 9.70 electrons, and dxy + dx²−y² − (dxz + dyz)/2 − dz² is 0.00, with z along the axis of Vzz; Au5's d orbitals hold 9.70 electrons, and dxy + dx²−y² − (dxz + dyz)/2 − dz² is +0.01, with z along the axis of Vzz; Au6's d orbitals hold 9.69 electrons, and dxy + dx²−y² − (dxz + dyz)/2 − dz² is −0.01, with z along the axis of Vzz. These counts move charge from anions to cations, so they compare only between sites with like neighbours, and to about 0.03 electron. A positive imbalance makes Vzz more positive, but uneven p orbitals, which aren't counted, often outweigh it.", "The gradient at Au1, Au2, Au3, Au4, Au5 and Au6 is less sure than the known error says. Those of linear gold(I) were 11 to 38% too small, and those of square-planar gold(III) up to 1.9 mm/s off, most of all where the measured one is near zero.", "At Ba1, Ba2, Ba3, Ba4, Ba5, Ba6, Sr1, Sr2, Sr3 and Sr4, a coarser mesh of k-points may change the gradient by up to a quarter, or by 0.04 × 10²¹ V/m² where it is small.", "Where the asymmetry is near 1, Vzz's sign and axis say little."]}, "run_times": {"this_property": ["r²SCAN single point with electric field gradients (16 atoms, 288 k-points): 1.8 min on 16 vCPUs (Intel Xeon).", "r²SCAN single point with electric field gradients on a coarser k-mesh as a check (16 atoms, 128 k-points): 5.2 min on 4 vCPUs (Intel Xeon).", "r²SCAN single point (16 atoms, 128 k-points): 93 s on 16 vCPUs (Intel Xeon).", "Together these used 74 vCPU-minutes."]}}